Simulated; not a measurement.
{"formula": "NaNpW2O8", "space_group": "I-4", "property": "Mössbauer parameters", "of": {"nucleus": "237Np"}, "method": {"name": "r²SCAN", "program": "dft", "known_error": "In our tests its isomer shifts missed 6 measured ones by 6 mm/s on average, of a range of 92."}, "notes": ["The parameters are for atoms at rest. They are calculated with harder PAW data than usual. Velocities are for the γ ray of 59.54 keV. They are calculated without the U, on the structure and in the magnetic order that r²SCAN+U gave. The coupling is eQVzz, for the ground level's tabulated quadrupole moment Q of +3886 mb (Stone, IAEA, INDC(NDS)-0833, 2021).", "The isomer shift is against NpAl₂, from the density at the nucleus by a straight line that is fitted to the measured shifts of 6 sites. So few sites, of which only one is in a metal, make the known error itself unsure. The one of Np(VI) was missed by 16 mm/s when it was left out of the fit. We haven't compared this nucleus's calculated couplings with measured ones.", "Spin–orbit coupling is left out, which can move the gradients at and beside Np and W. In our tests it moved some heavy elements' by next to nothing, and Bi's in Bi₂Se₃ by over half.", "The gradients are those of the magnetic state, whose order, uneven filling of the orbitals or slight distortion can give a site a gradient or an asymmetry that the structure's symmetry forbids.", "The remaining notes are on the crystal's structure and ground state.", "The ground state's moments on neptunium are the spins alone, without the orbital moments that spin–orbit coupling brings. The real moments on neptunium, and their order, may be quite different, or they may vanish.", "With spin–orbit coupling a gap in r²SCAN+U is usually too narrow, so it needn't be nearer the real one than the gap without.", "r²SCAN+U can choose the wrong magnetic order, or give one to a crystal that really has none."], "caution": "The crystal's structure or ground state is in some doubt; see the notes after the results.", "structure": {"cell": {"a": 5.324, "c": 11.463}, "sites": [["Na", "2a", 0, 0, 0], ["Np", "2c", 0, 0.5, 0.25], ["W", "2b", 0, 0, 0.5], ["W", "2d", 0, 0.5, 0.75], ["O", "8g", 0.1472, 0.236, 0.4122], ["O", "8g", 0.1558, 0.7376, 0.8337]], "relaxed_in": "r²SCAN+U (U = 1 eV on Np and 3 eV on W)", "starting_structure": "a calculated one from the Open Quantum Materials Database"}, "values": {"sites": {"Np": {"isomer_shift_mm_per_s": 31, "quadrupole_coupling_mm_per_s": null}}}, "ground_state": {"method": "r²SCAN+U", "program": "dft", "energy_above_hull_meV_per_atom": 0, "magnetic_order": "ferromagnetic", "kind_of_order_is_decided_in_this_method": false}, "notes_on_the_results": {"notes": ["At Np the calculation gives a quadrupole coupling eQVzz of −34.41 mm/s, from Vzz = −17.6 along c and η = 0.38, with Vzz in 10²¹ V/m².", "No quadrupole coupling is given as a value, since the f shell may be partly filled, and this calculation can't be relied on for which of its orbitals are filled.", "No hyperfine field is given, since at Np it usually comes mostly from the 5f electrons' orbital moment, which needs spin–orbit coupling.", "The remaining notes are on the crystal's structure and ground state.", "The magnetic order is undecided, since the lowest states are too close to rank with confidence.", "The gap depends on the order: in r²SCAN+U and on the same k-points, another state, with opposed spins and no net moment, has a gap that is 0.15 eV wider.", "An order of the f orbitals strains the crystal by up to 0.4% and shifts atoms by up to 0.02 Å, which is averaged out in the structure that is given.", "The electrons with a U may settle in several states, and this is the lowest that a search found in this cell."]}, "run_times": {"this_property": ["r²SCAN single point (12 atoms, 60 k-points, spin-polarised): 19 s on 4 vCPUs (AMD EPYC).", "r²SCAN single point (12 atoms, 245 k-points, spin-polarised): 14 s on 16 vCPUs (AMD EPYC).", "r²SCAN single point with electric field gradients (12 atoms, 245 k-points, spin-polarised, 800 eV cutoff): 42 s on 16 vCPUs (AMD EPYC).", "Together these used 16 vCPU-minutes."]}}